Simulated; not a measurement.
{"material": "amorphous Ga₁O₁.₂₉N₀.₁₄ on GaN", "family": "amorphous insulators on GaN and silicon carbide", "design": {"channel": "GaN", "host": "Ga", "guest": null, "share": 0.1, "nitrogen": 0.1}, "what": "one periodic stack of amorphous Ga₁O₁.₂₉N₀.₁₄ and GaN(0001), with two interfaces", "formula": "Ga175H18N129O78", "method": "Quenched from the melt with the learned potential PET-MAD, and partly relaxed in r²SCAN with the channel's inner planes held. The barriers use this stack's line-up, HSE06 edges for the channel, and dielectric-dependent PBE0 edges for the vibrating glass. The channel is two mirrored halves, whose backs are capped with hydrogen and face each other across a gap.", "check_against_measurements": {"summary": "Barriers for holes were compared with 18 photoemission values from three groups, mostly of simple oxides on GaN. A change of insulator within one group's values was 0.63 eV off, against 1.03 eV for predicting no change, but among the metal oxides alone it was hardly better than predicting no change. Barriers for electrons failed the same check (1.6 eV off, no better than no change), and oxynitrides, the interface's own dipole and the other properties are unchecked.", "properties": {"barrier for holes": {"bar": "missed, with an error in a change of 0.63 eV, where 0.5 was allowed and predicting no change gives 1.03", "least_change_taken_as_resolved": "0.65 eV"}}, "failed": {"barrier for electrons": "an error in a change of 1.63 eV, against a bar of 0.50 and 1.60 for predicting no change"}}, "known_limit": "Against 12 measured cases on GaN and SiC, ten of this method's conduction edges were within about 0.8 eV, as often high as low. MgO's was about 3 eV too low, and that of an oxide of Al and Ti 1.5 eV too high. So a change in the barrier for electrons between insulators was no better than predicting none.", "caveats": ["By our own rule, a cell is partly crystallised if its cations' strongest Bragg peak is over half a perfect crystal's. Glassy ones have 0.15 to 0.4 of it, and some lie between.", "The hybrid's gaps of these glasses can miss those of real films by about 2 eV either way. Silica's is 9.9 eV against a measured 8.9 (Afanas'ev and Stesmans, 2000), and MgO's barriers on GaN are 2.3 eV for holes and 0.1 for electrons, against a measured 1.2 and 2.8 (Supardan and colleagues, 2019)."], "against_photoemission": "This very pair wasn't compared. In the check's Ga₂O₃ on GaN, the insulator's conduction edge over the channel's valence edge is 0.38 eV below one group's measured value, and the barrier for holes is within 0.1 eV of one group's measured value. Nitrogen moves the valence edge, and this design may miss by another amount.", "quench_ps": 14.1, "partly_crystallised": false, "strongest_bragg_peak_of_the_cations": 0.173, "barriers_ev": {"electrons": 0.536, "holes": 0.594}, "r2scan_gap_at_one_k_point_ev": 1.281, "largest_force_left_ev_angstrom": 0.068, "structure_from_learned_potential": {"lattice_angstrom": [[9.567, 5.524, 0.0], [-9.567, 5.524, 0.0], [0.0, 0.0, 47.972]], "sites_fractional": [["Ga", 0.997, 0.4996, 0.5849], ["Ga", 0.1599, 0.8293, 0.5853], ["Ga", 0.0021, 0.0029, 0.5847], ["Ga", 0.1625, 0.3346, 0.5838], ["Ga", 0.3322, 0.6622, 0.5845], ["Ga", 0.3369, 0.1688, 0.5855], ["Ga", 0.4954, 0.4976, 0.5844], ["Ga", 0.6693, 0.8359, 0.5834], ["Ga", 0.4963, 0.9939, 0.5869], ["Ga", 0.6675, 0.3335, 0.5838], ["Ga", 0.8296, 0.6654, 0.5855], ["Ga", 0.8317, 0.1627, 0.5834], ["N", 0.1657, 0.6656, 0.5717], ["N", 0.3306, 0.9977, 0.5729], ["N", 0.1695, 0.1689, 0.5721], ["N", 0.3308, 0.4975, 0.5707], ["N", 0.4989, 0.8312, 0.5717], ["N", 0.4999, 0.3335, 0.5712], ["N", 0.6636, 0.6641, 0.5715], ["N", 0.8364, 0.9997, 0.5701], ["N", 0.6618, 0.1612, 0.5723], ["N", 0.8323, 0.5021, 0.5711], ["N", 0.9964, 0.8326, 0.5721], ["N", 0.996, 0.3328, 0.5706], ["Ga", 0.1666, 0.6663, 0.531], ["Ga", 0.3332, 0.9996, 0.5315], ["Ga", 0.1673, 0.167, 0.531], ["Ga", 0.3332, 0.4998, 0.5304], ["Ga", 0.4998, 0.8333, 0.531], ["Ga", 0.4999, 0.3335, 0.5307], ["Ga", 0.6666, 0.6663, 0.5309], ["Ga", 0.8341, 0.0001, 0.5302], ["Ga", 0.6655, 0.1653, 0.5311], ["Ga", 0.8337, 0.5008, 0.5307], ["Ga", 0.9994, 0.8331, 0.5311], ["Ga", 0.9996, 0.3336, 0.5304], ["N", 0.0, 0.5, 0.5174], ["N", 0.1667, 0.8333, 0.5174], ["N", 0.0, 0.0, 0.5174], ["N", 0.1667, 0.3333, 0.5174], ["N", 0.3333, 0.6667, 0.5174], ["N", 0.3333, 0.1667, 0.5174], ["N", 0.5, 0.5, 0.5174], ["N", 0.6667, 0.8333, 0.5174], ["N", 0.5, 0.0, 0.5174], ["N", 0.6667, 0.3333, 0.5174], ["N", 0.8333, 0.6667, 0.5174], ["N", 0.8333, 0.1667, 0.5174], ["Ga", 0.0, 0.5, 0.4766], ["Ga", 0.1667, 0.8333, 0.4766], ["Ga", 0.0, 0.0, 0.4766], ["Ga", 0.1667, 0.3333, 0.4766], ["Ga", 0.3333, 0.6667, 0.4766], ["Ga", 0.3333, 0.1667, 0.4766], ["Ga", 0.5, 0.5, 0.4766], ["Ga", 0.6667, 0.8333, 0.4766], ["Ga", 0.5, 0.0, 0.4766], ["Ga", 0.6667, 0.3333, 0.4766], ["Ga", 0.8333, 0.6667, 0.4766], ["Ga", 0.8333, 0.1667, 0.4766], ["N", 0.1667, 0.6667, 0.4633], ["N", 0.3333, 1.0, 0.4633], ["N", 0.1667, 0.1667, 0.4633], ["N", 0.3333, 0.5, 0.4633], ["N", 0.5, 0.8333, 0.4633], ["N", 0.5, 0.3333, 0.4633], ["N", 0.6667, 0.6667, 0.4633], ["N", 0.8333, 1.0, 0.4633], ["N", 0.6667, 0.1667, 0.4633], ["N", 0.8333, 0.5, 0.4633], ["N", 0.0, 0.8333, 0.4633], ["N", 1.0, 0.3333, 0.4633], ["Ga", 0.1667, 0.6667, 0.4225], ["Ga", 0.3333, 1.0, 0.4225], ["Ga", 0.1667, 0.1667, 0.4225], ["Ga", 0.3333, 0.5, 0.4225], ["Ga", 0.5, 0.8333, 0.4225], ["Ga", 0.5, 0.3333, 0.4225], ["Ga", 0.6667, 0.6667, 0.4225], ["Ga", 0.8333, 1.0, 0.4225], ["Ga", 0.6667, 0.1667, 0.4225], ["Ga", 0.8333, 0.5, 0.4225], ["Ga", 0.0, 0.8333, 0.4225], ["Ga", 1.0, 0.3333, 0.4225], ["N", 0.0, 0.5, 0.4091], ["N", 0.1667, 0.8333, 0.4091], ["N", 0.0, 0.0, 0.4091], ["N", 0.1667, 0.3333, 0.4091], ["N", 0.3333, 0.6667, 0.4091], ["N", 0.3333, 0.1667, 0.4091], ["N", 0.5, 0.5, 0.4091], ["N", 0.6667, 0.8333, 0.4091], ["N", 0.5, 0.0, 0.4091], ["N", 0.6667, 0.3333, 0.4091], ["N", 0.8333, 0.6667, 0.4091], ["N", 0.8333, 0.1667, 0.4091], ["Ga", 0.0, 0.5, 0.3683], ["Ga", 0.1667, 0.8333, 0.3683], ["Ga", 0.0, 0.0, 0.3683], ["Ga", 0.1667, 0.3333, 0.3683], ["Ga", 0.3333, 0.6667, 0.3683], ["Ga", 0.3333, 0.1667, 0.3683], ["Ga", 0.5, 0.5, 0.3683], ["Ga", 0.6667, 0.8333, 0.3683], ["Ga", 0.5, 0.0, 0.3683], ["Ga", 0.6667, 0.3333, 0.3683], ["Ga", 0.8333, 0.6667, 0.3683], ["Ga", 0.8333, 0.1667, 0.3683], ["N", 0.1667, 0.6667, 0.355], ["N", 0.3333, 1.0, 0.355], ["N", 0.1667, 0.1667, 0.355], ["N", 0.3333, 0.5, 0.355], ["N", 0.5, 0.8333, 0.355], ["N", 0.5, 0.3333, 0.355], ["N", 0.6667, 0.6667, 0.355], ["N", 0.8333, 1.0, 0.355], ["N", 0.6667, 0.1667, 0.355], ["N", 0.8333, 0.5, 0.355], ["N", 0.0, 0.8333, 0.355], ["N", 1.0, 0.3333, 0.355], ["H", 0.3333, 1.0, 0.3337], ["H", 0.1667, 0.1667, 0.3337], ["H", 0.3333, 0.5, 0.3337], ["H", 0.5, 0.8333, 0.3337], ["H", 0.6667, 0.6667, 0.3337], ["H", 0.6667, 0.1667, 0.3337], ["H", 0.8333, 0.5, 0.3337], ["H", 0.0, 0.8333, 0.3337], ["H", 1.0, 0.3333, 0.3337], ["Ga", 0.001, 0.4976, 0.0002], ["Ga", 0.1683, 0.8317, 0.0011], ["Ga", 0.0072, 0.0027, 0.9997], ["Ga", 0.1674, 0.3346, 0.002], ["Ga", 0.3346, 0.6674, 0.0018], ["Ga", 0.3349, 0.1697, 0.9978], ["Ga", 0.5089, 0.5084, 0.9968], ["Ga", 0.6702, 0.8377, 0.0031], ["Ga", 0.4993, 0.9958, 0.001], ["Ga", 0.6693, 0.3316, 0.9948], ["Ga", 0.8393, 0.6704, 0.0023], ["Ga", 0.8346, 0.1666, 0.0071], ["N", 0.1661, 0.6622, 0.0146], ["N", 0.3348, 0.0033, 0.013], ["N", 0.1703, 0.1686, 0.0137], ["N", 0.3395, 0.5001, 0.0125], ["N", 0.5019, 0.8334, 0.0153], ["N", 0.5065, 0.3384, 0.01], ["N", 0.6701, 0.669, 0.0138], ["N", 0.8405, 0.0029, 0.0142], ["N", 0.6672, 0.1678, 0.0125], ["N", 0.8311, 0.4954, 0.0123], ["N", 0.0052, 0.8384, 0.0144], ["N", 0.0003, 0.3336, 0.0149], ["Ga", 0.1665, 0.6661, 0.0546], ["Ga", 0.333, 0.0009, 0.0537], ["Ga", 0.1675, 0.1662, 0.0541], ["Ga", 0.3355, 0.5004, 0.0538], ["Ga", 0.4997, 0.8334, 0.0551], ["Ga", 0.5012, 0.3345, 0.0524], ["Ga", 0.6663, 0.6657, 0.0544], ["Ga", 0.8348, 0.9991, 0.0554], ["Ga", 0.6649, 0.1677, 0.0543], ["Ga", 0.8323, 0.4981, 0.0534], ["Ga", 0.0012, 0.8344, 0.0546], ["Ga", 0.0017, 0.3353, 0.0555], ["N", 0.0, 0.5, 0.0675], ["N", 0.1667, 0.8333, 0.0675], ["N", 0.0, 0.0, 0.0675], ["N", 0.1667, 0.3333, 0.0675], ["N", 0.3333, 0.6667, 0.0675], ["N", 0.3333, 0.1667, 0.0675], ["N", 0.5, 0.5, 0.0675], ["N", 0.6667, 0.8333, 0.0675], ["N", 0.5, 0.0, 0.0675], ["N", 0.6667, 0.3333, 0.0675], ["N", 0.8333, 0.6667, 0.0675], ["N", 0.8333, 0.1667, 0.0675], ["Ga", 0.0, 0.5, 0.1083], ["Ga", 0.1667, 0.8333, 0.1083], ["Ga", 0.0, 0.0, 0.1083], ["Ga", 0.1667, 0.3333, 0.1083], ["Ga", 0.3333, 0.6667, 0.1083], ["Ga", 0.3333, 0.1667, 0.1083], ["Ga", 0.5, 0.5, 0.1083], ["Ga", 0.6667, 0.8333, 0.1083], ["Ga", 0.5, 0.0, 0.1083], ["Ga", 0.6667, 0.3333, 0.1083], ["Ga", 0.8333, 0.6667, 0.1083], ["Ga", 0.8333, 0.1667, 0.1083], ["N", 0.1667, 0.6667, 0.1216], ["N", 0.3333, 1.0, 0.1216], ["N", 0.1667, 0.1667, 0.1216], ["N", 0.3333, 0.5, 0.1216], ["N", 0.5, 0.8333, 0.1216], ["N", 0.5, 0.3333, 0.1216], ["N", 0.6667, 0.6667, 0.1216], ["N", 0.8333, 1.0, 0.1216], ["N", 0.6667, 0.1667, 0.1216], ["N", 0.8333, 0.5, 0.1216], ["N", 0.0, 0.8333, 0.1216], ["N", 1.0, 0.3333, 0.1216], ["Ga", 0.1667, 0.6667, 0.1624], ["Ga", 0.3333, 1.0, 0.1624], ["Ga", 0.1667, 0.1667, 0.1624], ["Ga", 0.3333, 0.5, 0.1624], ["Ga", 0.5, 0.8333, 0.1624], ["Ga", 0.5, 0.3333, 0.1624], ["Ga", 0.6667, 0.6667, 0.1624], ["Ga", 0.8333, 1.0, 0.1624], ["Ga", 0.6667, 0.1667, 0.1624], ["Ga", 0.8333, 0.5, 0.1624], ["Ga", 0.0, 0.8333, 0.1624], ["Ga", 1.0, 0.3333, 0.1624], ["N", 0.0, 0.5, 0.1758], ["N", 0.1667, 0.8333, 0.1758], ["N", 0.0, 0.0, 0.1758], ["N", 0.1667, 0.3333, 0.1758], ["N", 0.3333, 0.6667, 0.1758], ["N", 0.3333, 0.1667, 0.1758], ["N", 0.5, 0.5, 0.1758], ["N", 0.6667, 0.8333, 0.1758], ["N", 0.5, 0.0, 0.1758], ["N", 0.6667, 0.3333, 0.1758], ["N", 0.8333, 0.6667, 0.1758], ["N", 0.8333, 0.1667, 0.1758], ["Ga", 0.0, 0.5, 0.2166], ["Ga", 0.1667, 0.8333, 0.2166], ["Ga", 0.0, 0.0, 0.2166], ["Ga", 0.1667, 0.3333, 0.2166], ["Ga", 0.3333, 0.6667, 0.2166], ["Ga", 0.3333, 0.1667, 0.2166], ["Ga", 0.5, 0.5, 0.2166], ["Ga", 0.6667, 0.8333, 0.2166], ["Ga", 0.5, 0.0, 0.2166], ["Ga", 0.6667, 0.3333, 0.2166], ["Ga", 0.8333, 0.6667, 0.2166], ["Ga", 0.8333, 0.1667, 0.2166], ["N", 0.1667, 0.6667, 0.2299], ["N", 0.3333, 1.0, 0.2299], ["N", 0.1667, 0.1667, 0.2299], ["N", 0.3333, 0.5, 0.2299], ["N", 0.5, 0.8333, 0.2299], ["N", 0.5, 0.3333, 0.2299], ["N", 0.6667, 0.6667, 0.2299], ["N", 0.8333, 1.0, 0.2299], ["N", 0.6667, 0.1667, 0.2299], ["N", 0.8333, 0.5, 0.2299], ["N", 0.0, 0.8333, 0.2299], ["N", 1.0, 0.3333, 0.2299], ["H", 0.3333, 1.0, 0.2512], ["H", 0.1667, 0.1667, 0.2512], ["H", 0.3333, 0.5, 0.2512], ["H", 0.5, 0.8333, 0.2512], ["H", 0.6667, 0.6667, 0.2512], ["H", 0.6667, 0.1667, 0.2512], ["H", 0.8333, 0.5, 0.2512], ["H", 0.0, 0.8333, 0.2512], ["H", 1.0, 0.3333, 0.2512], ["O", 0.3992, 0.3659, 0.7663], ["N", 0.4959, 0.1289, 0.6751], ["O", 0.238, 0.3029, 0.7245], ["O", 0.8625, 0.1332, 0.9353], ["O", 0.2431, 0.0096, 0.7198], ["Ga", 0.5228, 0.1113, 0.9379], ["O", 0.6556, 0.2935, 0.9553], ["O", 0.1326, 0.3163, 0.9644], ["O", 0.0017, 0.3215, 0.7104], ["O", 0.3937, 0.1218, 0.7678], ["O", 0.8517, 0.1485, 0.621], ["Ga", 0.1851, 0.1342, 0.6458], ["Ga", 0.3343, 0.4655, 0.7469], ["O", 0.3507, 0.9716, 0.9231], ["O", 0.7226, 0.1844, 0.7168], ["Ga", 0.2041, 0.296, 0.8181], ["O", 0.0052, 0.1451, 0.8102], ["Ga", 0.2468, 0.0325, 0.795], ["Ga", 0.9195, 0.1569, 0.8427], ["Ga", 0.6365, 0.2864, 0.7016], ["N", 0.3648, 0.8757, 0.8679], ["N", 0.9355, 0.3671, 0.9056], ["O", 0.8502, 0.8563, 0.6662], ["O", 0.6547, 0.4096, 0.6709], ["Ga", 0.8428, 0.9561, 0.941], ["Ga", 0.2426, 0.935, 0.8914], ["Ga", 0.7269, 0.6401, 0.9378], ["Ga", 0.8853, 0.3256, 0.7376], ["O", 0.1426, 0.8945, 0.83], ["O", 0.3793, 0.9745, 0.8068], ["O", 0.9675, 0.4719, 0.6225], ["O", 0.1706, 0.397, 0.7898], ["Ga", 0.9736, 0.3127, 0.7914], ["Ga", 0.288, 0.7858, 0.6379], ["O", 0.158, 0.7905, 0.9642], ["O", 0.2722, 0.3017, 0.6652], ["O", 0.3487, 0.5009, 0.8285], ["Ga", 0.2316, 0.3685, 0.8818], ["O", 0.5555, 0.7222, 0.8668], ["O", 0.5585, 0.6685, 0.6687], ["Ga", 0.4221, 0.2516, 0.85], ["Ga", 0.4801, 0.0147, 0.772], ["N", 0.8004, 0.0408, 0.8705], ["O", 0.1219, 0.684, 0.7162], ["O", 0.3515, 0.1864, 0.6246], ["O", 0.9718, 0.4587, 0.7707], ["O", 0.1362, 0.814, 0.7726], ["O", 0.7033, 0.8474, 0.621], ["O", 0.6938, 0.5805, 0.7665], ["Ga", 0.4028, 0.7348, 0.8819], ["O", 0.7035, 0.993, 0.6723], ["Ga", 0.9874, 0.8066, 0.6502], ["Ga", 0.3202, 0.4868, 0.6437], ["Ga", 0.6762, 0.226, 0.8123], ["N", 0.8219, 0.5619, 0.918], ["O", 0.651, 0.0947, 0.7878], ["Ga", 0.5118, 0.0817, 0.8738], ["N", 0.6711, 0.7988, 0.7276], ["O", 0.4907, 0.9761, 0.9636], ["Ga", 0.5242, 0.7262, 0.9464], ["O", 0.8576, 0.8758, 0.7783], ["Ga", 0.1743, 0.1876, 0.9456], ["Ga", 0.5064, 0.555, 0.8489], ["Ga", 0.9998, 0.6416, 0.9456], ["O", 0.0082, 0.6458, 0.8677], ["O", 0.853, 0.3231, 0.6641], ["Ga", 0.7874, 0.7585, 0.7489], ["Ga", 0.9665, 0.0597, 0.7741], ["Ga", 0.9303, 0.6083, 0.7067], ["O", 0.6286, 0.5134, 0.8343], ["O", 0.5525, 0.5737, 0.9573], ["O", 0.0205, 0.0143, 0.6241], ["O", 0.4272, 0.6317, 0.7726], ["O", 0.3512, 0.6096, 0.7229], ["Ga", 0.655, 0.6741, 0.6379], ["Ga", 0.3081, 0.9879, 0.6857], ["Ga", 0.3114, 0.8051, 0.9418], ["Ga", 0.0523, 0.6367, 0.7859], ["O", 0.9837, 0.4718, 0.9617], ["O", 0.6625, 0.359, 0.7905], ["Ga", 0.3023, 0.5817, 0.8005], ["O", 0.9857, 0.1745, 0.6674], ["O", 0.2007, 0.6643, 0.8121], ["Ga", 0.7231, 0.5406, 0.8024], ["Ga", 0.5344, 0.9849, 0.6627], ["O", 0.5128, 0.2957, 0.7261], ["Ga", 0.3061, 0.1862, 0.7419], ["O", 0.6831, 0.8642, 0.9652], ["O", 0.4077, 0.3913, 0.8718], ["O", 0.0695, 0.8843, 0.9023], ["O", 0.3, 0.1998, 0.8206], ["O", 0.1105, 0.2818, 0.853], ["Ga", 0.1257, 0.8399, 0.7358], ["Ga", 0.1521, 0.32, 0.692], ["Ga", 0.0188, 0.3327, 0.9378], ["O", 0.4629, 0.9506, 0.625], ["Ga", 0.5189, 0.2645, 0.6473], ["O", 0.1364, 0.7979, 0.6238], ["Ga", 0.8195, 0.462, 0.6477], ["O", 0.15, 0.2734, 0.9143], ["O", 0.3601, 0.117, 0.8778], ["Ga", 0.8515, 0.0015, 0.6429], ["O", 0.8162, 0.6647, 0.6249], ["O", 0.4331, 0.8819, 0.7462], ["N", 0.6384, 0.1742, 0.9047], ["O", 0.4591, 0.788, 0.9179], ["O", 0.0118, 0.022, 0.9606], ["O", 0.6664, 0.3383, 0.6218], ["Ga", 0.6903, 0.8105, 0.6898], ["Ga", 0.2798, 0.8398, 0.8315], ["Ga", 0.9184, 0.7182, 0.8929], ["O", 0.8656, 0.2797, 0.8241], ["O", 0.8479, 0.7688, 0.8613], ["O", 0.9114, 0.6265, 0.8098], ["O", 0.9322, 0.7562, 0.7271], ["N", 0.3434, 0.8319, 0.6759], ["O", 0.4868, 0.5165, 0.6231], ["O", 0.9192, 0.1949, 0.7615], ["Ga", 0.5017, 0.7664, 0.7426], ["O", 0.3535, 0.6816, 0.9639], ["Ga", 0.5734, 0.3854, 0.7592], ["O", 0.574, 0.2145, 0.8445], ["Ga", 0.8417, 0.1867, 0.6886], ["O", 0.2133, 0.5011, 0.6737], ["Ga", 0.9735, 0.7486, 0.8388], ["Ga", 0.7631, 0.3695, 0.9188], ["Ga", 0.2592, 0.6588, 0.6971], ["Ga", 0.9814, 0.3191, 0.6385], ["O", 0.1465, 0.0848, 0.769], ["O", 0.1425, 0.6714, 0.9192], ["Ga", 0.7491, 0.852, 0.8783], ["O", 0.8673, 0.6878, 0.9648], ["O", 0.1533, 0.9721, 0.6653], ["O", 0.1555, 0.3541, 0.6222], ["O", 0.9391, 0.6349, 0.6687], ["Ga", 0.8072, 0.1597, 0.8991], ["O", 0.3237, 0.1855, 0.9599], ["O", 0.8123, 0.4406, 0.7222], ["N", 0.7634, 0.8029, 0.9162], ["O", 0.2441, 0.5493, 0.882], ["Ga", 0.0716, 0.5461, 0.8893], ["O", 0.319, 0.6484, 0.6233]]}, "structure_after_r2scan": {"lattice_angstrom": [[9.567, 5.524, 0.0], [-9.567, 5.524, 0.0], [0.0, 0.0, 47.972]], "sites_fractional": [["Ga", 0.9958, 0.4993, 0.5848], ["Ga", 0.1591, 0.8293, 0.5852], ["Ga", 0.001, 0.0027, 0.5847], ["Ga", 0.1614, 0.3348, 0.5837], ["Ga", 0.3312, 0.6625, 0.5846], ["Ga", 0.3358, 0.1688, 0.5854], ["Ga", 0.4946, 0.4983, 0.5845], ["Ga", 0.6684, 0.836, 0.5835], ["Ga", 0.4958, 0.9943, 0.5867], ["Ga", 0.6665, 0.3337, 0.5837], ["Ga", 0.8286, 0.666, 0.5854], ["Ga", 0.8308, 0.1625, 0.5831], ["N", 0.1647, 0.6654, 0.5716], ["N", 0.33, 0.9979, 0.5728], ["N", 0.1684, 0.169, 0.5721], ["N", 0.33, 0.4979, 0.5707], ["N", 0.4982, 0.8313, 0.5716], ["N", 0.4989, 0.334, 0.5713], ["N", 0.6627, 0.6645, 0.5714], ["N", 0.8356, 0.9995, 0.57], ["N", 0.6613, 0.1616, 0.5721], ["N", 0.8315, 0.5025, 0.5711], ["N", 0.9958, 0.833, 0.572], ["N", 0.9951, 0.3327, 0.5705], ["Ga", 0.1664, 0.6664, 0.531], ["Ga", 0.3332, 0.9997, 0.5316], ["Ga", 0.1672, 0.1671, 0.5311], ["Ga", 0.3331, 0.5, 0.5305], ["Ga", 0.4997, 0.8333, 0.531], ["Ga", 0.4996, 0.3336, 0.5308], ["Ga", 0.6664, 0.6662, 0.5309], ["Ga", 0.834, 0.9999, 0.5301], ["Ga", 0.6654, 0.1653, 0.5311], ["Ga", 0.8335, 0.5008, 0.5308], ["Ga", 0.9993, 0.8331, 0.5311], ["Ga", 0.9995, 0.3336, 0.5304], ["N", 0.0, 0.5, 0.5174], ["N", 0.1667, 0.8333, 0.5174], ["N", 0.0, 0.0, 0.5174], ["N", 0.1667, 0.3333, 0.5174], ["N", 0.3333, 0.6667, 0.5174], ["N", 0.3333, 0.1667, 0.5174], ["N", 0.5, 0.5, 0.5174], ["N", 0.6667, 0.8333, 0.5174], ["N", 0.5, 0.0, 0.5174], ["N", 0.6667, 0.3333, 0.5174], ["N", 0.8333, 0.6667, 0.5174], ["N", 0.8333, 0.1667, 0.5174], ["Ga", 0.0, 0.5, 0.4766], ["Ga", 0.1667, 0.8333, 0.4766], ["Ga", 0.0, 0.0, 0.4766], ["Ga", 0.1667, 0.3333, 0.4766], ["Ga", 0.3333, 0.6667, 0.4766], ["Ga", 0.3333, 0.1667, 0.4766], ["Ga", 0.5, 0.5, 0.4766], ["Ga", 0.6667, 0.8333, 0.4766], ["Ga", 0.5, 0.0, 0.4766], ["Ga", 0.6667, 0.3333, 0.4766], ["Ga", 0.8333, 0.6667, 0.4766], ["Ga", 0.8333, 0.1667, 0.4766], ["N", 0.1667, 0.6667, 0.4633], ["N", 0.3333, 1.0, 0.4633], ["N", 0.1667, 0.1667, 0.4633], ["N", 0.3333, 0.5, 0.4633], ["N", 0.5, 0.8333, 0.4633], ["N", 0.5, 0.3333, 0.4633], ["N", 0.6667, 0.6667, 0.4633], ["N", 0.8333, 1.0, 0.4633], ["N", 0.6667, 0.1667, 0.4633], ["N", 0.8333, 0.5, 0.4633], ["N", 0.0, 0.8333, 0.4633], ["N", 1.0, 0.3333, 0.4633], ["Ga", 0.1667, 0.6667, 0.4225], ["Ga", 0.3333, 1.0, 0.4225], ["Ga", 0.1667, 0.1667, 0.4225], ["Ga", 0.3333, 0.5, 0.4225], ["Ga", 0.5, 0.8333, 0.4225], ["Ga", 0.5, 0.3333, 0.4225], ["Ga", 0.6667, 0.6667, 0.4225], ["Ga", 0.8333, 1.0, 0.4225], ["Ga", 0.6667, 0.1667, 0.4225], ["Ga", 0.8333, 0.5, 0.4225], ["Ga", 0.0, 0.8333, 0.4225], ["Ga", 1.0, 0.3333, 0.4225], ["N", 0.0, 0.5, 0.4091], ["N", 0.1667, 0.8333, 0.4091], ["N", 0.0, 0.0, 0.4091], ["N", 0.1667, 0.3333, 0.4091], ["N", 0.3333, 0.6667, 0.4091], ["N", 0.3333, 0.1667, 0.4091], ["N", 0.5, 0.5, 0.4091], ["N", 0.6667, 0.8333, 0.4091], ["N", 0.5, 0.0, 0.4091], ["N", 0.6667, 0.3333, 0.4091], ["N", 0.8333, 0.6667, 0.4091], ["N", 0.8333, 0.1667, 0.4091], ["Ga", 0.0, 0.5, 0.3683], ["Ga", 0.1667, 0.8333, 0.3683], ["Ga", 0.0, 0.0, 0.3683], ["Ga", 0.1667, 0.3333, 0.3683], ["Ga", 0.3333, 0.6667, 0.3683], ["Ga", 0.3333, 0.1667, 0.3683], ["Ga", 0.5, 0.5, 0.3683], ["Ga", 0.6667, 0.8333, 0.3683], ["Ga", 0.5, 0.0, 0.3683], ["Ga", 0.6667, 0.3333, 0.3683], ["Ga", 0.8333, 0.6667, 0.3683], ["Ga", 0.8333, 0.1667, 0.3683], ["N", 0.1667, 0.6667, 0.355], ["N", 0.3333, 1.0, 0.355], ["N", 0.1667, 0.1667, 0.355], ["N", 0.3333, 0.5, 0.355], ["N", 0.5, 0.8333, 0.355], ["N", 0.5, 0.3333, 0.355], ["N", 0.6667, 0.6667, 0.355], ["N", 0.8333, 1.0, 0.355], ["N", 0.6667, 0.1667, 0.355], ["N", 0.8333, 0.5, 0.355], ["N", 0.0, 0.8333, 0.355], ["N", 1.0, 0.3333, 0.355], ["H", 0.3333, 1.0, 0.3337], ["H", 0.1667, 0.1667, 0.3337], ["H", 0.3333, 0.5, 0.3337], ["H", 0.5, 0.8333, 0.3337], ["H", 0.6667, 0.6667, 0.3337], ["H", 0.6667, 0.1667, 0.3337], ["H", 0.8333, 0.5, 0.3337], ["H", 0.0, 0.8333, 0.3337], ["H", 1.0, 0.3333, 0.3337], ["Ga", 0.0005, 0.4975, 0.0003], ["Ga", 0.169, 0.8322, 0.0005], ["Ga", 0.007, 0.0024, 0.9999], ["Ga", 0.1679, 0.3352, 0.0019], ["Ga", 0.335, 0.6683, 0.0002], ["Ga", 0.3351, 0.1696, 0.9978], ["Ga", 0.5087, 0.5099, 0.9964], ["Ga", 0.6682, 0.8375, 0.0035], ["Ga", 0.4979, 0.9954, 0.9999], ["Ga", 0.6679, 0.3312, 0.9946], ["Ga", 0.839, 0.6708, 0.0025], ["Ga", 0.8344, 0.166, 0.0062], ["N", 0.1668, 0.6626, 0.0142], ["N", 0.3344, 0.0033, 0.013], ["N", 0.1704, 0.1689, 0.0136], ["N", 0.3394, 0.5015, 0.0123], ["N", 0.5, 0.8341, 0.0151], ["N", 0.5059, 0.339, 0.0101], ["N", 0.6702, 0.6697, 0.0139], ["N", 0.8409, 0.0031, 0.0144], ["N", 0.6665, 0.167, 0.0121], ["N", 0.8307, 0.4955, 0.0124], ["N", 0.0062, 0.8384, 0.0144], ["N", 0.0001, 0.3332, 0.0148], ["Ga", 0.167, 0.6663, 0.0542], ["Ga", 0.3328, 0.0007, 0.0535], ["Ga", 0.1677, 0.1664, 0.054], ["Ga", 0.3356, 0.5011, 0.0534], ["Ga", 0.4989, 0.8334, 0.0548], ["Ga", 0.5011, 0.3347, 0.0521], ["Ga", 0.6662, 0.6657, 0.0543], ["Ga", 0.835, 0.9995, 0.0552], ["Ga", 0.6646, 0.1672, 0.0539], ["Ga", 0.8321, 0.498, 0.0534], ["Ga", 0.0015, 0.8345, 0.0545], ["Ga", 0.0013, 0.3349, 0.0553], ["N", 0.0, 0.5, 0.0675], ["N", 0.1667, 0.8333, 0.0675], ["N", 0.0, 0.0, 0.0675], ["N", 0.1667, 0.3333, 0.0675], ["N", 0.3333, 0.6667, 0.0675], ["N", 0.3333, 0.1667, 0.0675], ["N", 0.5, 0.5, 0.0675], ["N", 0.6667, 0.8333, 0.0675], ["N", 0.5, 0.0, 0.0675], ["N", 0.6667, 0.3333, 0.0675], ["N", 0.8333, 0.6667, 0.0675], ["N", 0.8333, 0.1667, 0.0675], ["Ga", 0.0, 0.5, 0.1083], ["Ga", 0.1667, 0.8333, 0.1083], ["Ga", 0.0, 0.0, 0.1083], ["Ga", 0.1667, 0.3333, 0.1083], ["Ga", 0.3333, 0.6667, 0.1083], ["Ga", 0.3333, 0.1667, 0.1083], ["Ga", 0.5, 0.5, 0.1083], ["Ga", 0.6667, 0.8333, 0.1083], ["Ga", 0.5, 0.0, 0.1083], ["Ga", 0.6667, 0.3333, 0.1083], ["Ga", 0.8333, 0.6667, 0.1083], ["Ga", 0.8333, 0.1667, 0.1083], ["N", 0.1667, 0.6667, 0.1216], ["N", 0.3333, 1.0, 0.1216], ["N", 0.1667, 0.1667, 0.1216], ["N", 0.3333, 0.5, 0.1216], ["N", 0.5, 0.8333, 0.1216], ["N", 0.5, 0.3333, 0.1216], ["N", 0.6667, 0.6667, 0.1216], ["N", 0.8333, 1.0, 0.1216], ["N", 0.6667, 0.1667, 0.1216], ["N", 0.8333, 0.5, 0.1216], ["N", 0.0, 0.8333, 0.1216], ["N", 1.0, 0.3333, 0.1216], ["Ga", 0.1667, 0.6667, 0.1624], ["Ga", 0.3333, 1.0, 0.1624], ["Ga", 0.1667, 0.1667, 0.1624], ["Ga", 0.3333, 0.5, 0.1624], ["Ga", 0.5, 0.8333, 0.1624], ["Ga", 0.5, 0.3333, 0.1624], ["Ga", 0.6667, 0.6667, 0.1624], ["Ga", 0.8333, 1.0, 0.1624], ["Ga", 0.6667, 0.1667, 0.1624], ["Ga", 0.8333, 0.5, 0.1624], ["Ga", 0.0, 0.8333, 0.1624], ["Ga", 1.0, 0.3333, 0.1624], ["N", 0.0, 0.5, 0.1758], ["N", 0.1667, 0.8333, 0.1758], ["N", 0.0, 0.0, 0.1758], ["N", 0.1667, 0.3333, 0.1758], ["N", 0.3333, 0.6667, 0.1758], ["N", 0.3333, 0.1667, 0.1758], ["N", 0.5, 0.5, 0.1758], ["N", 0.6667, 0.8333, 0.1758], ["N", 0.5, 0.0, 0.1758], ["N", 0.6667, 0.3333, 0.1758], ["N", 0.8333, 0.6667, 0.1758], ["N", 0.8333, 0.1667, 0.1758], ["Ga", 0.0, 0.5, 0.2166], ["Ga", 0.1667, 0.8333, 0.2166], ["Ga", 0.0, 0.0, 0.2166], ["Ga", 0.1667, 0.3333, 0.2166], ["Ga", 0.3333, 0.6667, 0.2166], ["Ga", 0.3333, 0.1667, 0.2166], ["Ga", 0.5, 0.5, 0.2166], ["Ga", 0.6667, 0.8333, 0.2166], ["Ga", 0.5, 0.0, 0.2166], ["Ga", 0.6667, 0.3333, 0.2166], ["Ga", 0.8333, 0.6667, 0.2166], ["Ga", 0.8333, 0.1667, 0.2166], ["N", 0.1667, 0.6667, 0.2299], ["N", 0.3333, 1.0, 0.2299], ["N", 0.1667, 0.1667, 0.2299], ["N", 0.3333, 0.5, 0.2299], ["N", 0.5, 0.8333, 0.2299], ["N", 0.5, 0.3333, 0.2299], ["N", 0.6667, 0.6667, 0.2299], ["N", 0.8333, 1.0, 0.2299], ["N", 0.6667, 0.1667, 0.2299], ["N", 0.8333, 0.5, 0.2299], ["N", 0.0, 0.8333, 0.2299], ["N", 1.0, 0.3333, 0.2299], ["H", 0.3333, 1.0, 0.2512], ["H", 0.1667, 0.1667, 0.2512], ["H", 0.3333, 0.5, 0.2512], ["H", 0.5, 0.8333, 0.2512], ["H", 0.6667, 0.6667, 0.2512], ["H", 0.6667, 0.1667, 0.2512], ["H", 0.8333, 0.5, 0.2512], ["H", 0.0, 0.8333, 0.2512], ["H", 1.0, 0.3333, 0.2512], ["O", 0.4011, 0.3724, 0.7652], ["N", 0.4947, 0.1312, 0.6749], ["O", 0.241, 0.3124, 0.7233], ["O", 0.8592, 0.1318, 0.9366], ["O", 0.2448, 0.0134, 0.7201], ["Ga", 0.5076, 0.1102, 0.9364], ["O", 0.6492, 0.2919, 0.9554], ["O", 0.133, 0.314, 0.9645], ["O", 0.9974, 0.3177, 0.7106], ["O", 0.4239, 0.1534, 0.7658], ["O", 0.8502, 0.1485, 0.6207], ["Ga", 0.1836, 0.1339, 0.6458], ["Ga", 0.3426, 0.4754, 0.7456], ["O", 0.3412, 0.9703, 0.9192], ["O", 0.7193, 0.1859, 0.7172], ["Ga", 0.2089, 0.3104, 0.8203], ["O", 0.0168, 0.1444, 0.8115], ["Ga", 0.282, 0.0941, 0.793], ["Ga", 0.9264, 0.1537, 0.8438], ["Ga", 0.636, 0.2901, 0.7012], ["N", 0.3772, 0.8813, 0.8653], ["N", 0.9324, 0.3608, 0.9064], ["O", 0.8477, 0.8563, 0.6662], ["O", 0.6539, 0.4124, 0.6704], ["Ga", 0.8367, 0.9551, 0.9426], ["Ga", 0.2293, 0.9406, 0.886], ["Ga", 0.7257, 0.6378, 0.9387], ["Ga", 0.8835, 0.3267, 0.7378], ["O", 0.1432, 0.8834, 0.8445], ["O", 0.3524, 0.9816, 0.8043], ["O", 0.9634, 0.4698, 0.6223], ["O", 0.1702, 0.4033, 0.7917], ["Ga", 0.9759, 0.3146, 0.7918], ["Ga", 0.2878, 0.789, 0.6376], ["O", 0.1577, 0.7899, 0.9638], ["O", 0.2689, 0.3024, 0.6647], ["O", 0.3551, 0.5131, 0.8289], ["Ga", 0.2366, 0.3715, 0.8834], ["O", 0.5606, 0.726, 0.8667], ["O", 0.558, 0.6725, 0.6691], ["Ga", 0.4484, 0.2757, 0.8498], ["Ga", 0.4748, 0.0153, 0.7722], ["N", 0.8102, 0.0382, 0.872], ["O", 0.1199, 0.6877, 0.7148], ["O", 0.3496, 0.1871, 0.6244], ["O", 0.9683, 0.4559, 0.7707], ["O", 0.1244, 0.8044, 0.7714], ["O", 0.7017, 0.8485, 0.6211], ["O", 0.6925, 0.5771, 0.7679], ["Ga", 0.4059, 0.7403, 0.8807], ["O", 0.7024, 0.9951, 0.6725], ["Ga", 0.985, 0.8069, 0.6502], ["Ga", 0.3169, 0.4874, 0.6433], ["Ga", 0.6809, 0.2195, 0.8128], ["N", 0.8172, 0.556, 0.9194], ["O", 0.6324, 0.0697, 0.7918], ["Ga", 0.5086, 0.0799, 0.8739], ["N", 0.6706, 0.8008, 0.7284], ["O", 0.4747, 0.9771, 0.9626], ["Ga", 0.5338, 0.7358, 0.944], ["O", 0.867, 0.8798, 0.7779], ["Ga", 0.1728, 0.1841, 0.9457], ["Ga", 0.5097, 0.5589, 0.8499], ["Ga", 0.9984, 0.6389, 0.9461], ["O", 0.9885, 0.6141, 0.8684], ["O", 0.848, 0.3211, 0.664], ["Ga", 0.7851, 0.7564, 0.7498], ["Ga", 0.9742, 0.0641, 0.7751], ["Ga", 0.9276, 0.6101, 0.7064], ["O", 0.6053, 0.4823, 0.8341], ["O", 0.553, 0.5754, 0.958], ["O", 0.0189, 0.0148, 0.624], ["O", 0.424, 0.6372, 0.772], ["O", 0.3547, 0.6172, 0.7219], ["Ga", 0.654, 0.6762, 0.6384], ["Ga", 0.3072, 0.9891, 0.6857], ["Ga", 0.3091, 0.8076, 0.9398], ["Ga", 0.0475, 0.6339, 0.7857], ["O", 0.9815, 0.4687, 0.9622], ["O", 0.6724, 0.3539, 0.79], ["Ga", 0.3038, 0.5889, 0.8008], ["O", 0.9832, 0.1761, 0.667], ["O", 0.2017, 0.6725, 0.8115], ["Ga", 0.7204, 0.5296, 0.8034], ["Ga", 0.5332, 0.9873, 0.6627], ["O", 0.5135, 0.3115, 0.7238], ["Ga", 0.313, 0.1983, 0.7384], ["O", 0.6783, 0.8745, 0.9664], ["O", 0.4125, 0.3998, 0.8732], ["O", 0.0592, 0.8726, 0.9026], ["O", 0.316, 0.2247, 0.8211], ["O", 0.1136, 0.289, 0.8544], ["Ga", 0.121, 0.8406, 0.7355], ["Ga", 0.1493, 0.3226, 0.6915], ["Ga", 0.0153, 0.3283, 0.9386], ["O", 0.4628, 0.9525, 0.6248], ["Ga", 0.5174, 0.2664, 0.6472], ["O", 0.1357, 0.7999, 0.6236], ["Ga", 0.8176, 0.462, 0.6475], ["O", 0.1492, 0.2679, 0.9144], ["O", 0.3631, 0.1256, 0.8755], ["Ga", 0.8492, 0.0023, 0.643], ["O", 0.8155, 0.6679, 0.6247], ["O", 0.431, 0.8887, 0.7453], ["N", 0.6355, 0.1719, 0.9049], ["O", 0.4564, 0.7941, 0.9168], ["O", 0.0094, 0.0194, 0.9608], ["O", 0.6639, 0.3395, 0.6215], ["Ga", 0.6905, 0.8115, 0.6906], ["Ga", 0.2815, 0.8485, 0.8308], ["Ga", 0.9191, 0.7, 0.8935], ["O", 0.8672, 0.2716, 0.8242], ["O", 0.8343, 0.747, 0.8634], ["O", 0.9097, 0.6274, 0.8107], ["O", 0.9272, 0.7578, 0.726], ["N", 0.3431, 0.8349, 0.6755], ["O", 0.4855, 0.5195, 0.6231], ["O", 0.9174, 0.1928, 0.7625], ["Ga", 0.5013, 0.7735, 0.7425], ["O", 0.3596, 0.6867, 0.9626], ["Ga", 0.5709, 0.3772, 0.7596], ["O", 0.581, 0.2139, 0.8445], ["Ga", 0.8379, 0.1865, 0.6889], ["O", 0.2098, 0.5025, 0.6734], ["Ga", 0.9705, 0.7339, 0.8417], ["Ga", 0.7598, 0.3638, 0.9197], ["Ga", 0.2576, 0.662, 0.6964], ["Ga", 0.9781, 0.3183, 0.6385], ["O", 0.159, 0.0998, 0.7675], ["O", 0.137, 0.6649, 0.9194], ["Ga", 0.7503, 0.847, 0.88], ["O", 0.8682, 0.6894, 0.9652], ["O", 0.1512, 0.9724, 0.6654], ["O", 0.1533, 0.3569, 0.6218], ["O", 0.9364, 0.6349, 0.6683], ["Ga", 0.804, 0.1552, 0.8998], ["O", 0.3229, 0.1812, 0.9597], ["O", 0.8122, 0.4421, 0.7218], ["N", 0.7346, 0.796, 0.9191], ["O", 0.248, 0.5509, 0.8828], ["Ga", 0.0723, 0.5366, 0.8904], ["O", 0.3171, 0.6497, 0.6232]]}, "definitions": "The barrier for holes is the channel's valence edge less the insulator's, and that for electrons is the insulator's conduction edge less the channel's. By our own rule, the glass's valence edge passes over one filled level for every 20 anions, which in oxides usually puts it 0.2 to 0.7 eV under the highest, and with nitrogen can put it further. Its conduction edge passes over up to as many empty levels that are spread over fewer than ten atoms.", "run_times": ["r²SCAN and HSE06 on the channel's crystal (4 atoms): 11 s on 16 vCPUs (Intel Xeon).", "melt, quench and vibrations of the glass with PET-MAD, 6 runs (124 atoms): 2,705 to 3,780 s each on 4 vCPUs (AMD EPYC).", "r²SCAN relaxation of the glass in the DFT code, 6 runs (124 atoms): 162 to 2,187 s each on 16 vCPUs (AMD EPYC, Intel Xeon).", "levels of the glass in the DFT code, once with HSE06 and twice with dielectric-dependent PBE0, 6 runs (124 atoms): 413 to 1,172 s each on 16 vCPUs (AMD EPYC, Intel Xeon).", "melt and quench of the insulator on the channel with PET-MAD, 10 runs (310 atoms): 1,647 to 2,673 s each on 16 vCPUs (AMD EPYC).", "r²SCAN relaxation of the stack in the DFT code, 10 runs (400 atoms): 350 to 1,245 s each on 16 vCPUs (AMD EPYC, Intel Xeon)."]}